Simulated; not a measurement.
{"formula": "MgCd3Se4", "space_group": "P-43m", "property": "relaxed structure and formation energy", "method": {"name": "r²SCAN+rVV10", "program": "dft", "known_error": "On compounds with a large volume per atom in our tests, it missed measured formation enthalpies by 0.06 eV per atom and volumes by 1.7% on average. Its competing phases and elements may have used one too. Put on one zero, their energies agreed within 0.13 meV per atom in nine of ten, but about one magnetic run in fifty ended in another state."}, "notes": ["A learned potential took the relaxation's first steps, and DFT finished it. No distortion of lower symmetry was looked for, except any that an order of spins or orbitals brings, so the crystal may be unstable against one.", "The hull is built from a list of measured and predicted phases of these elements, in the same method. Most of those were relaxed by a learned potential and then loosely by DFT, which in a few left the potential's cell as it was.", "The formation energy is relative to hcp Mg, hcp Cd and trigonal Se.", "Our list of phases has no other structure of this formula, so none was compared.", "The gap in r²SCAN+rVV10 is typically 20 to 30% too narrow, by our tests."], "structure": {"cell": {"a": 6.057}, "sites": [["Mg", "1a", 0, 0, 0], ["Cd", "3c", 0, 0.5, 0.5], ["Se", "4e", 0.2446, 0.2446, 0.2446]], "relaxed_in": "r²SCAN+rVV10", "before_relaxation": {"source": "a calculated one from the Open Quantum Materials Database", "space_group": "P-43m", "cell": {"a": 6.129}, "sites": [["Mg", "1a", 0, 0, 0], ["Cd", "3c", 0, 0.5, 0.5], ["Se", "4e", 0.2441, 0.2441, 0.2441]]}}, "values": {"formation_energy_eV_per_atom": -0.905, "energy_above_hull_meV_per_atom": 8, "cohesive_energy_eV_per_atom": 2.98, "band_gap_eV": 1.55, "gap_is_direct": true, "least_direct_gap_eV": 1.55, "density_g_per_cm3": 5.06, "volume_Å3_per_atom": 27.78, "magnetic_order": "none", "dimensions_of_bonding": 3, "is_polar": false, "nearest_neighbours_Å": {"Mg–Se": 2.57, "Cd–Se": 2.64}, "neighbours": {"Mg": "4 Se at 2.57 Å [MgSe₄ tetrahedron]", "Cd": "4 Se at 2.64 Å [CdSe₄ tetrahedron]", "Se": "1 Mg at 2.57 Å and 3 Cd at 2.64 Å"}, "lowest_mixture_of_other_formulas": [{"formula": "CdSe", "space_group": "P6_3mc", "share_of_atoms": 0.75, "formation_energy_eV_per_atom": -0.726, "structure_is_from": "the Materials Project"}, {"formula": "MgSe", "space_group": "Fm-3m", "share_of_atoms": 0.25, "formation_energy_eV_per_atom": -1.473, "structure_is_from": "the Materials Project"}], "energy_above_that_mixture_meV_per_atom": 8}, "notes_on_the_results": {"notes": ["Through its 4 Se, Mg shares corners with 12 Cd. Through its 4 Se, Cd shares corners with 4 Mg and 8 Cd (Cd–Se–Cd 108°).", "The relaxed crystal is itself among the listed phases, one built by analogy.", "No moments survive from a start with parallel spins.", "The band gap is direct, at Γ."]}, "run_times": {"relaxation_and_ground_state": ["The learned potential PET-MAD, first guess at the structure, which DFT may not use (8 atoms): 9 s on 4 vCPUs (Intel Xeon).", "r²SCAN+rVV10 single point, 2 runs (8 atoms): 6 s (256 k-points) and 17 s (54 k-points, spin-polarised) on 4 vCPUs.", "r²SCAN+rVV10 relaxation (8 atoms, 54 k-points, 4 steps): 8 s on 4 vCPUs (AMD EPYC 9R45).", "r²SCAN+rVV10 single point with band energies, 2 runs (8 atoms, 54 k-points): 4 s (bands at 2 k-points) and 11 s (bands at 19 k-points) on 4 vCPUs.", "Together these used 3.7 vCPU-minutes."]}}